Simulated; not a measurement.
{"formula": "RbCuNpS3", "space_group": "Cmcm", "property": "magnetic ground state among collinear orders", "method": {"name": "r²SCAN", "program": "dft", "known_error": "On compounds of Ce, Yb and the actinides in our tests, it told rightly whether a magnet has a net moment or is an antiferromagnet in 29 of 41, and gave moments to 30 of 43 that have no magnetic order."}, "notes": ["The moments are spins alone, and a site's is that within a sphere whose radius is about 0.4 of its atom's shortest bond.", "A label such as S1 counts that element's sites, in the structure's order.", "The values with spin–orbit coupling rest on a further run, with no atom moved and the spins started along c. All the others leave it out.", "A partly filled 5f shell has several states in r²SCAN, and a calculation can end in one that is up to 0.1 eV per atom above the lowest, with another gap and another ranking of the magnetic orders.", "The moments on neptunium are the spins alone, without the orbital moment, which opposes the spin and is usually as large or larger. The real moments on neptunium, and their order, may be quite different, or they may vanish.", "r²SCAN puts the filled 5f levels of neptunium too high and the empty ones too low, so the real gap may be much wider than r²SCAN's."], "caution": "Some of these results are doubtful; see the notes after them.", "structure": {"cell": {"a": 3.998, "b": 14.558, "c": 10.321}, "sites": [["Rb", "4c", 0, 0.2587, 0.25], ["Cu", "4c", 0, 0.5343, 0.25], ["Np", "4a", 0, 0, 0], ["S", "4c", 0, 0.9444, 0.25], ["S", "8f", 0, 0.3819, 0.5621]], "relaxed_in": "r²SCAN", "starting_structure": "a measured one from the Crystallography Open Database"}, "values": {"magnetic_order": "ferromagnetic", "kind_of_order_is_decided_in_this_method": false, "net_moment_μB_per_formula_unit": 3.0, "magnetisation_T": 0.23, "site_moments_μB": {"Cu": -0.06, "Np": 2.98, "S1": -0.05, "S2": -0.06}, "with_spin_orbit": {"sizes_of_spin_moments_μB": {"Np": 2.82}, "net_spin_moment_μB_per_formula_unit": 2.88}, "without_it_on_the_same_k_points": {"sizes_of_spin_moments_μB": {"Np": 2.98}, "net_spin_moment_μB_per_formula_unit": 3.0}, "list_of_orders": null}, "ground_state": {"method": "r²SCAN", "program": "dft", "energy_above_hull_meV_per_atom": 0}, "notes_on_the_results": {"notes": ["The magnetic order is undecided, since the states that were compared may fill their orbitals differently. The values are for the one that ends lowest. The pairs that S bridges at over 140° are Np–S–Np at 5.16 Å (145°).", "This is the lowest state found from ten collinear starts. With the two compared states relaxed and with the full k-points, the best other state lies 4.5 meV per Np higher.", "The rougher runs and the final ones disagree by far more than their k-points explain, so they probably reached different fillings of the orbitals. So the differences from parallel spins in rougher runs aren't couplings of the spins, and the order is in doubt.", "Two rougher runs on one structure, from the same starting spins, ended 32 meV per atom apart, probably in different states of the electrons, so the differences between the crystal's magnetic orders are in doubt."]}}